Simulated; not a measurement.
{"formula": "DyFeO3", "space_group": "Pnma", "property": "the electronic and static permittivities, Born charges and optical vibrations at Γ", "method": {"name": "the dielectric response, starting from the crystal as relaxed in r²SCAN+rVV10", "program": "our DFT code", "run_in": "r²SCAN+rVV10, with HSE06's ε∞", "as_run": ["Our DFT code calculated the vibrations at Γ and the Born charges in r²SCAN+rVV10, from the forces and the Berry phases with atoms moved, for the relaxed crystal, in its magnetic order. Perturbation theory here doesn't take that functional with spin, so the electronic permittivity is HSE06's, on the same structure. In our tests HSE06's electronic permittivity was 5% below the measured one in MnO, and 7 to 25% below PBEsol+U's in four oxides."], "by_quantity": ["birefringence: HSE06, on the structure from r²SCAN+rVV10, of the electrons alone, at long wavelengths; in size", "electronic permittivity: HSE06, on the structure from r²SCAN+rVV10", "refractive index: HSE06, on the structure from r²SCAN+rVV10, of the electrons alone, at long wavelengths"], "in_general": "Perturbation theory gives the electronic permittivity and, except in most magnets, the Born charges. Where it can't take the ground state's functional, another stands in. Harmonic vibrations give the ions' part. Against measurements, r²SCAN's electronic permittivity was typically 5% off (HSE06's 2%), at worst 31% high or 66% low, and the top frequency 3%. Across 120 crystals, r²SCAN's static permittivity was typically 4% off below 20, and 21% above. Our DFT code gives the electrons' response and force constants. A repeat uses VASP. Our own scripts take slopes where runs give only forces or Berry phases, impose symmetry and sum rules, find the modes, and apply Gonze and Lee's formulas.", "caveats": ["Our PAW files hold the 4f electrons of Dy in the core, as those of a trivalent ion, so its 4f moments and levels are left out unless a method treats that shell by name."]}, "notes": ["Our DFT code calculated the vibrations at Γ and the Born charges in r²SCAN+rVV10, from the forces and the Berry phases with atoms moved, for the relaxed crystal, in its magnetic order. Perturbation theory here doesn't take that functional with spin, so the electronic permittivity is HSE06's, on the same structure. In our tests HSE06's electronic permittivity was 5% below the measured one in MnO, and 7 to 25% below PBEsol+U's in four oxides."], "structure": {"cell": {"a": 5.588, "b": 7.559, "c": 5.238}, "sites": [["Dy", "4c", 0.0714, 0.25, 0.4801], ["Fe", "4a", 0, 0, 0], ["O", "4c", 0.4616, 0.25, 0.6116], ["O", "8d", 0.195, 0.557, 0.6919]], "relaxed_in": "r²SCAN+rVV10", "starting_structure": "a measured one from the Crystallography Open Database"}, "values": {"electronic_permittivity": "4.99 (in HSE06, on the structure from r²SCAN+rVV10)", "static_permittivity": 26.8, "refractive_index": "2.234 (in HSE06, on the structure from r²SCAN+rVV10)", "birefringence": "0.051 (in HSE06, on the structure from r²SCAN+rVV10)", "lowest_optical_vibration_at_Γ_in_cm⁻¹": "80 (in r²SCAN+rVV10)", "highest_vibration_at_Γ_without_the_longitudinal_shift_in_cm⁻¹": "638 (in r²SCAN+rVV10)", "highest_vibration_at_Γ_with_the_longitudinal_shift_in_cm⁻¹": 690}, "notes_on_the_results": {"notes": ["Electronic permittivity ε∞, with the ions held: 5.11 along a, 4.88 along b and 4.98 along c, with a mean of 4.99. Well below the gap and above the vibrations, the mean gives a refractive index of 2.234, and the birefringence is 0.051.", "Born charges in e, as means over directions: Dy +3.86, Fe +4.31, O1 −2.74 (principal values −3.42, −2.81 and −1.99), O2 −2.72 (principal values −3.55, −2.41 and −2.20).", "Static permittivity, with the ions free and the cell held: 26.2 along a, 26.9 along b and 27.3 along c, with a mean of 26.8. Of the 21.8 that the ions add to the mean, 3.80 comes from the vibration at 241 cm⁻¹ (kinetic energy 62% Fe and 35% O), 3.33 from that at 238 cm⁻¹ (58% O and 36% Fe) and 3.05 from that at 311 cm⁻¹ (55% Fe and 44% O). The lowest vibration that adds 0.1 or more is at 158 cm⁻¹ (77% Fe and 16% Dy), and adds 0.13. The polar vibrations' mean frequency, weighted by what each adds and taken over inverse squares, is 236 cm⁻¹.", "Optical vibrations at Γ, without the longitudinal shift, run from 80 to 638 cm⁻¹, and number 57. The lowest one's kinetic energy is 81% Dy and 11% O, and the highest one's 100% O. With the field that a long polar wave brings, the highest frequency in any direction is 690 cm⁻¹, and that vibration's kinetic energy is 81% O and 15% Fe.", "For comparison, the crystal was relaxed again and calculated wholly in PBEsol, with a U of 3.5 eV on Fe, without dispersion forces. Its volume there is 0.5% larger. That gives a mean electronic permittivity of 6.42 and a static one of 26.6, with the lowest vibration at 75 cm⁻¹."]}, "run_times": {"this_calculation": ["Our DFT code, r²SCAN+rVV10 finite-difference Γ-point phonons with their ground state (20 atoms, 72 k-points, spin-polarised): 21 min on 16 vCPUs (Intel Xeon).", "Our DFT code, r²SCAN+rVV10 single point with Berry-phase polarisation, 18 runs (20 atoms, 144 k-points, spin-polarised): 76 s to 2.9 min each on 16 vCPUs, summing to 35 min.", "Our DFT code, HSE06 single point (20 atoms, 24 k-points, spin-polarised): 82 s on 16 vCPUs (AMD EPYC).", "Our DFT code, HSE06 DFPT permittivity and Born charges with their ground state (20 atoms, 24 k-points, spin-polarised): 9.4 min on 32 vCPUs (Intel Xeon).", "Our DFT code, PBEsol+U single point (20 atoms, 54 k-points, spin-polarised): 40 s on 4 vCPUs (Intel Xeon).", "Our DFT code, PBEsol+U single point (20 atoms, 180 k-points, spin-polarised): 22 s on 16 vCPUs (Intel Xeon).", "Our DFT code, PBEsol+U relaxation (20 atoms, 54 k-points, spin-polarised, 7 steps): 48 s on 16 vCPUs (Intel Xeon).", "Our DFT code, PBEsol+U single point with band energies, 2 runs (20 atoms, 180 k-points, spin-polarised): 13 s (bands at 5 k-points) and 37 s (bands at 102 k-points) on 16 vCPUs.", "Our DFT code, PBEsol+U DFPT Γ-point phonons, permittivity and Born charges with their ground state (20 atoms, 72 k-points, 288-point k-mesh for the field's response in a reduced basis, spin-polarised): 14 min on 16 vCPUs (AMD EPYC).", "Together these used 25 vCPU-hours."]}}